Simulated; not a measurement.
{"series": "Capture at the (+1/0) level of Si_As in zinc-blende GaAs, alone and with a neighbouring defect", "what_changes": "the neighbour", "about": "These values are gathered from the members' own records, and the series may have further members that aren't given here. A pair of members is compared in the methods that have both. The methods disagree on it if two put it in opposite orders, each by more than any stated margin, and it's otherwise too close to tell if one is within that margin. Signs are counted likewise. A percentage is null where the mean size is within the margin. Agreement between methods doesn't show that they're right.", "quantities": [{"quantity": "the level above the valence band, in eV", "methods_and_checks": ["DFT, in supercells of 120 to 224 sites, with the screened hybrid HSE06, r²SCAN with 1/ε∞ of exact exchange (DD-r²SCAN), the middle-range hybrid HISS and plain r²SCAN. Each has its own band edges and its own curves, along the line between the two charges' minima. A small v is a vacancy. HSE06's levels passed their lab check, missing 55 measured ones, mostly in Si, Ge and GaN, by 0.13 eV on average (10% of the gap), while HISS's and r²SCAN's failed it. HSE06's differences within a host missed by 0.14 eV, nearly their own mean size, its only three in oxides were about 0.4 eV too shallow, and no gate oxide or silicon nitride was checked."], "members": [{"member": "Si_As–v_As", "note": "+1 is never the stable charge. Its own record has further notes. It's outside the gap in r²SCAN.", "HSE06": 0.1, "DD-r²SCAN": 0.15, "HISS": 0.42, "r²SCAN": -0.09}, {"member": "Ga_As–Si_As", "note": "Its own record has further notes. It's outside the gap in r²SCAN.", "HSE06": 0.01, "DD-r²SCAN": 0.02, "HISS": 0.1, "r²SCAN": -0.12}], "agreement": {"margin": 0.03, "all methods": {"on_each_member's_sign": {"agree": 0, "disagree": 2}, "on_each_pair's_order": {"agree": 0, "disagree": 0, "too_close_to_tell": 1}}, "DD-r²SCAN against HSE06": {"on_each_member's_sign": {"agree": 1, "disagree": 0, "too_close_to_tell": 1}, "on_each_pair's_order": {"agree": 1, "disagree": 0}, "mean_difference": 0.03, "mean_absolute_difference_as_percent_of_the_mean_size": 54.5, "mean_absolute_difference_in_changes_between_members_as_percent_of_their_mean_size": 44.4}, "HISS against HSE06": {"on_each_member's_sign": {"agree": 1, "disagree": 0, "too_close_to_tell": 1}, "on_each_pair's_order": {"agree": 1, "disagree": 0}, "mean_difference": 0.205, "mean_absolute_difference_as_percent_of_the_mean_size": 372.7, "mean_absolute_difference_in_changes_between_members_as_percent_of_their_mean_size": 255.6}, "r²SCAN against HSE06": {"on_each_member's_sign": {"agree": 0, "disagree": 1, "too_close_to_tell": 1}, "on_each_pair's_order": {"agree": 0, "disagree": 0, "too_close_to_tell": 1}, "mean_difference": -0.16, "mean_absolute_difference_as_percent_of_the_mean_size": 290.9, "mean_absolute_difference_in_changes_between_members_as_percent_of_their_mean_size": 66.7}}}, {"quantity": "the mean of the two charges' relaxation energies, in eV", "methods_and_checks": ["DFT, in supercells of 120 to 224 sites, with the screened hybrid HSE06, r²SCAN with 1/ε∞ of exact exchange (DD-r²SCAN), the middle-range hybrid HISS and plain r²SCAN. Each has its own band edges and its own curves, along the line between the two charges' minima. A small v is a vacancy. These missed their lab check: 20 in HSE06, mostly in GaN, were too large by 0.17 eV on average (53% of their mean), as an offset and not a factor, though changes within a host were good to 28%."], "members": [{"member": "Si_As–v_As", "note": "+1 is never the stable charge. Its own record has further notes. HSE06's, DD-r²SCAN's, HISS's and r²SCAN's rest on an extended curve."}, {"member": "Ga_As–Si_As", "note": "Its own record has further notes. HSE06's, DD-r²SCAN's and r²SCAN's rest on an extended curve."}]}, {"quantity": "the classical barrier to capturing a hole, in eV, where the level is in the gap and the curves give one under 2.5", "methods_and_checks": ["DFT, in supercells of 120 to 224 sites, with the screened hybrid HSE06, r²SCAN with 1/ε∞ of exact exchange (DD-r²SCAN), the middle-range hybrid HISS and plain r²SCAN. Each has its own band edges and its own curves, along the line between the two charges' minima. A small v is a vacancy. These missed their lab check: half of 16 in HSE06 were 0.12 to 2.3 eV where the measured activation energy is under 0.09, so a high one doesn't show that the real capture is slow."], "members": [{"member": "Si_As–v_As", "note": "+1 is never the stable charge. Its own record has further notes. DD-r²SCAN's rests on an extended curve.", "HISS": 0.07}, {"member": "Ga_As–Si_As", "note": "Its own record has further notes.", "HSE06": 0.05, "DD-r²SCAN": 0.04, "HISS": 0.02}]}]}